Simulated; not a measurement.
{"formula": "Li10N3At", "space_group": "P-6m2", "property": "spin–orbit splittings at the band edges", "method": {"name": "r²SCAN with spin–orbit coupling", "program": "dft", "known_error": "In our tests on 11 semiconductors with no atom heavier than tellurium, r²SCAN's split-off energies were typically 5% under the measured ones (in Carrier and Wei, arXiv:cond-mat/0403409), while its gaps are usually too narrow, and its spin splittings have had only one test against measurement (Sakano et al., arXiv:1205.3005)."}, "notes": ["The bands, and so the gap, were made self-consistent with spin–orbit coupling, with no atom moved.", "The remaining notes are on the crystal's structure and ground state.", "Nearly all the compounds of At from which the hull is built are copies of like elements' compounds, so a missing competing phase is likelier than usual.", "Spin–orbit coupling, left out unless a result names it, is strong in At. In our r²SCAN tests it raised four astatides' formation energies by 0.2 eV per At atom, lowered KAtF₄'s by as much, and narrowed the astatides' gaps by up to 0.9 eV.", "The gap in r²SCAN is typically 20 to 30% too narrow, by our tests."], "values": {"r²SCAN_gap_without_the_coupling_eV": 1.89, "r²SCAN_gap_with_the_coupling_eV": 1.87, "valence_top_at": "H", "conduction_bottom_at": "A", "valence_spin_splitting_meV": 10, "conduction_spin_splitting_meV": 0, "conduction_spin_splitting_coefficient_α_eV_Å": "under 0.05"}, "structure": {"cell": {"a": 7.462, "c": 3.944}, "sites": [["Li", "1a", 0, 0, 0], ["Li", "3j", 0.1595, 0.8405, 0], ["Li", "3j", 0.554, 0.446, 0], ["Li", "3k", 0.8412, 0.1588, 0.5], ["N", "3j", 0.8424, 0.1576, 0], ["At", "1d", "1/3", "2/3", 0.5]], "relaxed_in": "r²SCAN", "starting_structure": "a guess, made by putting other elements into another crystal's structure, with its cell estimated from like compounds, by learned potentials and a fit to DFT's volumes"}, "ground_state": {"method": "r²SCAN", "program": "dft", "energy_above_hull_meV_per_atom": 0, "magnetic_order": "none"}, "notes_on_the_results": {"notes": ["Without the coupling, neither edge is a threefold level that lies clear of the other bands, so no split-off energy is given.", "Spins at the valence edge: the band's two branches lie 10 meV apart, with their spins along [0 0 1]. The edge is a valley away from the k-points at which time reversal makes them meet, so it has no linear coefficient.", "Spins at the conduction edge: the band's two branches lie within 1 meV of each other. Near A they have no splitting that is linear in k, or one with a coefficient under 0.05 eV Å."]}, "run_times": {"this_property": ["r²SCAN+SOC single point with band energies (14 atoms, 54 k-points, with a search for the band edges over many further k-points): 43 s on 16 vCPUs (AMD EPYC)."]}}